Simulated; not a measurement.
{"formula": "NiRh12Ir3", "space_group": "P4/mmm", "property": "plasma frequency and Fermi velocity", "method": {"name": "r²SCAN", "program": "The DFT code and BoltzTraP2 26.3.1", "known_error": "In our tests on 28 metals, its plasma frequencies missed the measured ones by 13% in the median and were mostly too high, most of all in the magnets Fe and FeSn, at 1.7 and 2.6 times the measured."}, "notes": ["BoltzTraP2 interpolated the bands from 11025 irreducible k-points. The sums over the Fermi surface are at 300 K, without spin–orbit coupling. The plasma frequency is Drude's, unscreened. All electrons are taken to have one mean free path λ, which isn't calculated. Correlations that make electrons heavier are left out.", "These are the figures of the magnetic order that is given, and can change much with that order.", "The remaining notes are on the crystal's structure and ground state.", "r²SCAN can give a metal moments that are too large, or that the real one lacks, and can choose the wrong order."], "caution": "The crystal's structure or ground state is in some doubt; see the notes after the results.", "values": {"plasma_frequency_eV": 6.61, "rms_fermi_velocity_1e5_m_per_s": 4.53, "resistivity_times_mean_free_path_1e-16_ohm_m2": 5.5, "lowest_plasma_frequency_eV": 5.76, "highest_plasma_frequency_eV": 6.99, "resistivity_times_mean_free_path_along_best_axis_1e-16_ohm_m2": 4.98, "resistivity_times_mean_free_path_along_worst_axis_1e-16_ohm_m2": 6.97, "spin_polarisation_of_current_percent": -21}, "structure": {"cell": {"a": 3.797, "c": 15.148}, "sites": [["Ni", "1a", 0, 0, 0], ["Rh", "1c", 0.5, 0.5, 0], ["Rh", "1d", 0.5, 0.5, 0.5], ["Rh", "2h", 0.5, 0.5, 0.2487], ["Rh", "4i", 0, 0.5, 0.1225], ["Rh", "4i", 0, 0.5, 0.3738], ["Ir", "1b", 0, 0, 0.5], ["Ir", "2g", 0, 0, 0.2468]], "relaxed_in": "r²SCAN", "starting_structure": "a calculated one from the Alexandria database"}, "ground_state": {"method": "r²SCAN", "program": "dft", "energy_above_hull_meV_per_atom": 18, "magnetic_order": "ferromagnetic", "kind_of_order_is_decided_in_this_method": false}, "notes_on_the_results": {"notes": ["The plasma frequency is 6.99 eV in the ab plane and 5.76 along c, with a root mean square of 6.61.", "The resistivity times λ is 4.98 × 10⁻¹⁶ Ω m² in the ab plane and 6.97 along c, with a harmonic mean of 5.50.", "The mean plasma frequency is 4.15 eV for the majority spin and 5.14 eV for the minority spin, which add in squares. In these sums the two spins have 0.53 and 0.58 states per eV and atom, with root-mean-square velocities of 4.12 and 4.88 × 10⁵ m/s. With one relaxation time, the current's spin polarisation is 21%, in favour of the minority spin.", "The remaining notes are on the crystal's structure and ground state.", "The magnetic order is undecided, since the lowest states are too close to rank with confidence."]}, "run_times": {"this_property": ["r²SCAN single point with band energies, 79 runs (16 atoms, 1,296 k-points, spin-polarised): from 51 s (bands at 160 k-points) to 3.8 min (bands at 276 k-points) on 16 vCPUs, summing to 2.9 h.", "BoltzTraP2, band interpolation and Boltzmann transport, 5 runs (16 atoms): from 7 s (45 bands, 45 irreducible k-points) to 32 s (46 bands, 1,586 irreducible k-points) on 4 vCPUs (AMD EPYC), summing to 73 s.", "BoltzTraP2, band interpolation and Boltzmann transport, 2 runs (16 atoms, 46 bands): 1.8 min (4,075 irreducible k-points) and 12 min (11,025 irreducible k-points) on 32 vCPUs.", "Together these used 54 vCPU-hours."]}}